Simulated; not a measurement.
{"formula": "LaPdBi", "space_group": "F-43m", "property": "point defect", "of": {"defect": "interstitial H"}, "method": {"name": "r²SCAN+rVV10 supercell at one k-point, searched from several starting structures in PBEsol, corrected for its size, and set against HSE06's band edges", "program": "VASP 6.6.1, with our DFT code for the band edges and the permittivity, and pydefect 0.10.1 for the correction", "known_error": "Hydrogen's levels were 0.07 eV from measured ones on average in eight semiconductors; formation energies were 0.5 eV off for Schottky and Frenkel pairs, nearly all in halides, and a like calculation of neutral oxygen vacancies was 0.8 eV off."}, "notes": ["Charges from +1 to −1 were calculated, in a supercell of 48 atoms whose images lie 11.9 Å apart. There, at one mean-value k-point, away from Γ, VASP relaxed eleven defect structures with PBEsol, and then, with r²SCAN+rVV10, the best at each charge that the defect held. A relaxation stops, often at its first step in the second functional, once it is predicted to gain under 4 meV more in the first or 8 meV in the second, and that gain is counted. One that runs out of steps may have up to 50 meV left. The size correction (after Kumagai and Oba) uses a static permittivity of 21.", "H₂ is taken as no richer than at 1000 K and 1 bar, and all else is at 0 K.", "The remaining notes are on the crystal's structure and ground state.", "The ground state's two gaps alone don't show whether spin–orbit coupling has inverted the bands.", "Without spin–orbit coupling, the gap in r²SCAN+rVV10 of a compound of Pb, Bi or Po can be far wider than the real one, as it is in PbTe and Bi₂Te₃.", "With spin–orbit coupling a gap in r²SCAN+rVV10 is usually too narrow, unless the bands are inverted, so it needn't be nearer the real one than the gap without."], "caution": "Some of these results are doubtful; see the notes after them.", "structure": {"cell": {"a": 6.888}, "sites": [["La", "4a", 0, 0, 0], ["Pd", "4c", 0.25, 0.25, 0.25], ["Bi", "4b", 0.5, 0.5, 0.5]], "relaxed_in": "r²SCAN+rVV10", "starting_structure": "a calculated one from the Materials Project"}, "values": {"host_band_gap_eV": 0.48, "stable_charges": [1, -1], "further_charges_may_be_stable": true, "transition_levels": [{"charges": "+1/-1", "above_valence_band_eV": 0.08, "below_conduction_band_eV": 0.4}], "formation_energy_with_fermi_level_at_valence_band_top_eV": {"+1": 1.3, "-1": 1.46}, "formation_energy_with_fermi_level_in_mid_gap_eV": 1.22, "growth_for_these_energies": {"favours_the_defect": "most", "chemical_potentials_from_elements_at_0_K_eV": {"H": -0.71}, "in_equilibrium_with": ["H₂ gas at 1000 K and 1 bar"]}}, "ground_state": {"method": "r²SCAN+rVV10", "program": "our DFT code", "energy_above_hull_meV_per_atom": 0, "magnetic_order": "none"}, "notes_on_the_results": {"notes": ["Aligned by the mean electrostatic potential, HSE06's valence-band top lies 0.10 eV below r²SCAN+rVV10's, and its conduction-band bottom 0.02 eV above r²SCAN+rVV10's, whose gap is 0.36 eV with the supercell's settings. These values leave out spin–orbit coupling, which narrows the ground state's gap by 0.19 eV. Unless it is said below, a deep level stays put while those edges move, so its depth changes by that edge's shift.", "The level (+1/−1) takes more than one electron at once, but there the charge 0 lies 0.07 eV higher by a hydrogen-like estimate, so near that a negative U isn't shown.", "At a charge of +1, it has 1 Pd at 1.67 Å. At a charge of −1, it has 4 La at 2.77 to 2.81 Å and 4 Bi at 3.07 to 3.10 Å.", "Much of the conduction-band bottom lies on La, whose 4f levels r²SCAN+rVV10 misplaces, so the defect's levels are less sure than usual.", "The level (+1/−1) lies so near the valence-band top that the charge +1 may not be stable. Only its likeliest places were calculated, so a lower one may have been missed. Only the nearest neighbours are listed, so longer bonds may be left out."]}, "run_times": {"this_property": ["Our DFT code, r²SCAN single point, 2 runs (3 atoms): 5 s (5×5×5 k-mesh) and 5 s (8×8×8 k-mesh) on 4 vCPUs (AMD EPYC).", "Our DFT code, r²SCAN single point with band energies, 2 runs (3 atoms, 7×7×7 k-mesh): 4 s (bands at 8 k-points) and 7 s (bands at 69 k-points) on 4 vCPUs (AMD EPYC).", "Our DFT code, HSE06 single point with band energies (3 atoms, 6×6×6 k-mesh, bands at 1 k-point): 10 s on 16 vCPUs (AMD EPYC).", "Our DFT code, r²SCAN single point with band energies (3 atoms, 6×6×6 k-mesh, bands at 4 k-points): 3 s on 4 vCPUs (Intel Xeon).", "Our DFT code, r²SCAN DFPT Γ-point phonons, permittivity and Born charges with their ground state (3 atoms, 8×8×8 k-mesh, 12×12×12 k-mesh for the density and further k-points of its own for the field's response): 52 s on 4 vCPUs (Intel Xeon).", "pydefect, finite-size charge corrections, 11 runs: 2 to 3 s each on 4 vCPUs (AMD EPYC), summing to 28 s.", "Its runs, timed or not, include those on the perfect crystal, and any on an element, but not those behind its hull of competing phases."]}}